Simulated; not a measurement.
{"formula": "Ti5C4O", "space_group": "R-3m", "property": "surface energy and work function", "of": {"face": "(0 0 0 1)", "termination": "half a plane of O, with Ti at 1.36 Å beneath it as cut"}, "method": {"name": "r²SCAN on a slab", "program": "dft", "known_error": "In our r²SCAN tests, work functions were 0.2 eV too low on average and up to 0.7 (37 faces of 16 crystals), and five elements' mean surface energies within 21% of measurement; compounds' are untested."}, "notes": ["The surface stress is rough: in our test on one face of a metal, it went from 0.8 to 1.9 N/m with the mesh and the thickness.", "The cut leaves half of one plane on each side, and a face that ends in a whole plane can have very different values.", "The cut breaks 37.1 Ti–O (2.23 Å) bonds per nm², for the two new faces together.", "The slab is bare and stoichiometric. A learned potential (PET-OMat) chose its cut and starting positions, from which r²SCAN relaxed it. A reconstruction may have been missed, and no other thickness was tried."], "caution": "The crystal's structure or ground state is in some doubt; see the notes after the results.", "values": {"surface_energy_J_per_m2": 1.57, "work_function_eV": 4.47, "tensile_surface_stress_averaged_over_directions_N_per_m": -0.1, "outer_atoms_move_out_from_slab_middle_A": {"O": -0.28}}, "structure": {"cell": {"a": 3.058, "c": 37.432}, "sites": [["Ti", "3a", 0, 0, 0], ["Ti", "6c", 0, 0, 0.2031], ["Ti", "6c", 0, 0, 0.3988], ["C", "6c", 0, 0, 0.1011], ["C", "6c", 0, 0, 0.2999], ["O", "3b", 0, 0, 0.5]], "relaxed_in": "r²SCAN", "starting_structure": "a calculated one, made by putting other elements into a structure from the Materials Project or the Crystallography Open Database and relaxing it with the learned potential PET-OMat", "slab": {"atoms": 20, "thickness_A": 12.5, "surface_cell": {"a": 3.06, "b": 5.3, "gamma": 90.0}}}, "ground_state": {"method": "r²SCAN", "program": "dft", "energy_above_hull_meV_per_atom": 38, "magnetic_order": "none"}, "notes_on_the_results": {"notes": ["The remaining notes are on the crystal's structure and ground state.", "Another structure of this formula, one built by analogy with a form of Hf₅C₄O, in space group C2/m, lies 31 meV per atom below the crystal."]}, "run_times": {"this_property": ["The learned potential PET-OMat, first guess at the structure, which DFT may not use (10 atoms): 14 s on 4 vCPUs (Intel Xeon).", "The learned potential PET-OMat, screening and relaxations of candidate slabs, 3 runs (at most 112 atoms): from 36 s (1 face) to 2.7 min (14 faces) on 16 vCPUs (AMD EPYC), summing to 4.4 min.", "r²SCAN relaxation in a fixed cell, 3 runs (cell with vacuum, 6 steps): from 25 s (20 atoms, 84 k-points) to 57 s (40 atoms, 36 k-points) on 16 vCPUs (AMD EPYC), summing to 1.8 min.", "r²SCAN single point, 4 runs: from 26 s (10 atoms, 2,250 k-points) to 82 s (40 atoms, 90 k-points, cell with vacuum) on 16 vCPUs, summing to 3.4 min.", "r²SCAN single point, 2 runs: 45 s (20 atoms, 198 k-points, cell with vacuum) and 98 s (10 atoms, 2,160 k-points) on 4 vCPUs (Intel Xeon 6975P-C).", "Together these used 2.8 vCPU-hours.", "These runs were for 3 cuts of its faces together."]}}